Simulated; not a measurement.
{"formula": "Co5Ga", "space_group": "C2/m", "property": "surface energy and work function", "of": {"face": "(1 1 0)", "terminations": ["Co, with Co at 0.59 Å, Co at 1.19 Å, Co at 1.80 Å and Co at 2.39 Å beneath it as cut", "Ga, with Co at 0.61 Å beneath it as cut"]}, "method": {"name": "r²SCAN on a slab", "program": "dft", "known_error": "In our r²SCAN tests on four faces of Fe and Ni, work functions were 0.25 to 1.0 eV too low, and Fe's mean surface energy matched measurement; other magnets' are untested."}, "notes": ["The slab was started in the crystal's magnetic order, and no other was tried at the face.", "The surface stress is rough: in our test on one face of a metal, it went from 0.8 to 1.9 N/m with the mesh and the thickness.", "The moments are sizes, for each element's outermost atoms, however deep those lie. Each is within a sphere whose radius is about 0.4 of its atom's shortest bond, so a change in that bond at the face changes the value by that alone.", "The cut breaks 37.3 Co–Co (2.50 to 2.57 Å) and 32.0 Co–Ga (2.52 to 2.53 Å) bonds per nm², for the two new faces together.", "The slab's two sides differ, so its energy and stress are their means, and any pair of numbers is in the order of the terminations.", "The slab is bare and stoichiometric. A learned potential (PET-OMat) chose its cut and starting positions, from which r²SCAN relaxed it, with its middle held. A reconstruction may have been missed, and no other thickness was tried.", "The remaining notes are on the crystal's structure and ground state.", "r²SCAN puts the magnetic metals Cr, Fe and Co too low in energy beside many of their compounds, so one that has been made can seem unstable, most of all where that element is among its competing phases.", "r²SCAN can give a metal moments that are too large, or that the real one lacks, and can choose the wrong order."], "structure": {"cell": {"a": 4.374, "b": 7.557, "c": 4.357, "beta": 109.63}, "sites": [["Co", "2a", 0, 0, 0], ["Co", "4g", 0, 0.3301, 0], ["Co", "4h", 0, 0.1665, 0.5], ["Ga", "2d", 0, 0.5, 0.5]], "relaxed_in": "r²SCAN", "starting_structure": "a calculated one from the Alexandria database", "slab": {"atoms": 18, "thickness_A": 10.9, "surface_cell": {"a": 4.36, "b": 4.37, "gamma": 99.7}}}, "values": {"mean_surface_energy_J_per_m2": 2.25, "work_function_eV": [4.47, 4.47], "mean_tensile_surface_stress_averaged_over_directions_N_per_m": 2.2, "outer_atoms_move_out_from_slab_middle_A": [{"Co": -0.23}, {"Ga": -0.06}], "moment_within_spheres_of_topmost_atoms_μB": [{"Co": 2.12}, {"Co": 1.94}], "their_moment_within_spheres_in_the_crystal_μB": [{"Co": 1.83}, {"Co": 1.83}]}, "ground_state": {"method": "r²SCAN", "program": "dft", "energy_above_hull_meV_per_atom": 49, "magnetic_order": "ferromagnetic"}, "notes_on_the_results": {"notes": ["Another cut of this face gives 2.24 J/m².", "The remaining notes are on the crystal's structure and ground state.", "Another structure of this formula, one from Alexandria in space group C2/m too but with its atoms arranged differently, lies 8 meV per atom below the crystal."]}, "run_times": {"this_property": ["The learned potential PET-OMat, first guess at the structure, which DFT may not use (6 atoms): 9 s on 4 vCPUs (Intel Xeon).", "The learned potential PET-OMat, screening and relaxations of candidate slabs, 3 runs (at most 96 atoms): from 30 s (1 face) to 2.7 min (14 faces) on 16 vCPUs (AMD EPYC), summing to 3.9 min.", "r²SCAN relaxation in a fixed cell, 5 runs (spin-polarised, cell with vacuum): from 1.7 min (18 atoms, 81 k-points, 4 steps) to 4.5 min (36 atoms, 45 k-points, 5 steps) on 16 vCPUs (Intel Xeon), summing to 15 min.", "r²SCAN single point, 10 runs (spin-polarised): from 37 s (6 atoms, 2,704 k-points) to 5.2 min (18 atoms, 169 k-points, cell with vacuum) on 16 vCPUs, summing to 27 min.", "Together these used 12 vCPU-hours.", "These runs were for 5 cuts of its faces together."]}}